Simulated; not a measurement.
{"formula": "SrAg2Ga3", "space_group": "Cmcm", "property": "electric field gradients and quadrupole couplings", "method": {"name": "r²SCAN", "program": "dft", "known_error": "In our tests on 74 crystals, 83 quadrupole couplings of various elements lay typically 10% from the measured ones, and within 25% four times in five, though small ones can be far off."}, "notes": ["The gradients are for atoms at rest. Vzz is the tensor's principal value of largest size. A coupling is the size of eQVzz/h, for the isotope's tabulated quadrupole moment Q (Stone, IAEA, INDC(NDS)-0833, 2021). A site's number counts its element's sites in the structure's order."], "caution": "Some of these results are doubtful; see the notes after them.", "values": {"sites": {"Sr": {"Vzz_1e21_V_per_m2": 2.61, "asymmetry": 0.91, "isotope": "87Sr", "quadrupole_coupling_size_MHz": 19.2, "highest_NQR_line_MHz": 2.98}, "Ag": {"Vzz_1e21_V_per_m2": 3.41, "asymmetry": 0.73}, "Ga1": {"Vzz_1e21_V_per_m2": 4.03, "asymmetry": 0.27, "Vzz_axis": "along c", "isotope": "69Ga", "quadrupole_coupling_size_MHz": 16.7, "highest_NQR_line_MHz": 8.42}, "Ga2": {"Vzz_1e21_V_per_m2": -7.11, "asymmetry": 0.61, "Vzz_axis": "at 21° to its shortest bond (to Ga)", "isotope": "69Ga", "quadrupole_coupling_size_MHz": 29.4, "highest_NQR_line_MHz": 15.6}}}, "structure": {"cell": {"a": 10.439, "b": 8.681, "c": 5.548}, "sites": [["Sr", "4c", 0, 0.1811, 0.25], ["Ag", "8e", 0.278, 0, 0], ["Ga", "4c", 0, 0.5714, 0.25], ["Ga", "8g", 0.1787, 0.7731, 0.25]], "relaxed_in": "r²SCAN", "starting_structure": "a calculated one from the Alexandria database"}, "ground_state": {"method": "r²SCAN", "program": "dft", "energy_above_hull_meV_per_atom": 85, "magnetic_order": "none"}, "notes_on_the_results": {"notes": ["By Löwdin's projections, Ga1's p orbital along the axis of Vzz holds 0.76 electrons, and the two across it 0.82 each on average; Ga2's p orbital along the axis of Vzz holds 0.90 electrons, and the two across it 0.74 each on average. These counts move charge from anions to cations, so they compare only between sites with like neighbours, and to about 0.03 electron. In our tests an imbalance of under 0.2 electron followed the gradient poorly.", "At Sr and Ag, a coarser mesh of k-points may change the gradient by up to a quarter, or by 0.04 × 10²¹ V/m² where it is small.", "Where the asymmetry is near 1, Vzz's sign and axis say little."]}, "run_times": {"this_property": ["r²SCAN single point with electric field gradients, 2 runs (12 atoms): 10 s (360 k-points) and 33 s (720 k-points) on 16 vCPUs.", "r²SCAN single point (12 atoms, 360 k-points): 28 s on 16 vCPUs (Intel Xeon).", "Together these used 19 vCPU-minutes."]}}